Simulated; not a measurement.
{"formula": "Bi2S3", "space_group": "C2/m", "property": "Seebeck coefficient against doping and temperature", "of": {"carriers": "electrons"}, "method": {"name": "Boltzmann equation at a constant relaxation time, on HSE06's bands with spin–orbit coupling, as our own script fitted them to its levels and r²SCAN's", "program": "The DFT code and BoltzTraP2 26.3.1", "known_error": "In our tests on 16 doped crystals with gaps under 1 eV in r²SCAN, it missed 66 measured coefficients by 20 μV/K in the median, and nine in ten by under 70. Our checks add no k-points between the lines that a note describes, so a value can occasionally be off by several times what they show, above all where many bands cross near an edge, as in a supercell."}, "notes": ["Each mass is that of one parabolic band with as many electrons and the same conductivity or Seebeck coefficient. Those are of the electrons alone, and count the undoped crystal's own among them.", "The values without an axis are for grains of all orientations side by side. In so low a symmetry the axes are the conductivity's principal ones, which are found anew at each doping and temperature.", "While one sign of carrier conducts, the coefficient depends on how the relaxation time changes with energy, and not on its length. The second set of values has scattering in proportion to the density of states, which in doped crystals missed measurements by more, nearly always falling short, and sometimes had the wrong sign.", "The highest power factor is sought among the dopings of 10¹⁷ to 10²¹ per cm³ that give the coefficient the carriers' own sign, and leave the Fermi level within 0.5 eV of the gap.", "Doping only moves the Fermi level in the static crystal's bands, which is crude at 10²¹ per cm³. Phonon drag and polarons are left out, and whether the crystal can be so doped or so heated isn't calculated.", "The remaining notes are on the crystal's structure and ground state.", "The ground state's two gaps alone don't show whether spin–orbit coupling has inverted the bands.", "Without spin–orbit coupling, the gap in r²SCAN+rVV10 of a compound of Pb, Bi or Po can be far wider than the real one, as it is in PbTe and Bi₂Te₃.", "With spin–orbit coupling a gap in r²SCAN+rVV10 is usually too narrow, unless the bands are inverted, so it needn't be nearer the real one than the gap without."], "caution": "Some of these results are doubtful; see the notes after them.", "values": {"net_doping_per_cm3": [1e+18, 1e+19, 1e+20, 1e+21], "seebeck_coefficient_microvolt_per_K": {"300 K": [-334, -155, -53, null], "600 K": [-432, -246, -98, null], "900 K": [-287, -299, -140, null]}, "seebeck_coefficient_with_scattering_by_density_of_states_microvolt_per_K": {"300 K": [-279, -104, -13, null], "600 K": [-365, -177, -37, null], "900 K": [-341, -227, -64, null]}, "seebeck_coefficient_by_axis_microvolt_per_K": {"best conducting": {"300 K": [-336, -158, -58, null], "600 K": [-440, -252, -102, null], "900 K": [-418, -308, -138, null]}, "second": {"300 K": [-333, -154, -50, null], "600 K": [-430, -245, -102, null], "900 K": [-260, -304, -156, null]}, "third": {"300 K": [-324, -142, -14, null], "600 K": [-381, -212, -46, null], "900 K": [150, -216, -85, null]}}, "conductivity_over_relaxation_time_1e18_per_ohm_m_s": {"300 K": [0.11, 1.1, 8.0, null], "600 K": [0.098, 0.94, 7.4, null], "900 K": [0.19, 0.82, 6.6, null]}, "conductivity_over_relaxation_time_by_axis_1e18_per_ohm_m_s": {"best conducting": {"300 K": [0.21, 2.0, 16, null], "600 K": [0.19, 1.8, 15, null], "900 K": [0.33, 1.6, 14, null]}, "second": {"300 K": [0.086, 0.82, 5.9, null], "600 K": [0.074, 0.71, 5.5, null], "900 K": [0.15, 0.62, 5.1, null]}, "third": {"300 K": [0.041, 0.37, 1.8, null], "600 K": [0.031, 0.28, 1.5, null], "900 K": [0.09, 0.21, 1.2, null]}}, "undoped_seebeck_coefficient_microvolt_per_K": {"300 K": -510, "600 K": -279, "900 K": -201}, "undoped_seebeck_coefficient_with_scattering_by_density_of_states_microvolt_per_K": {"300 K": -989, "600 K": -510, "900 K": -348}, "undoped_seebeck_coefficient_by_axis_microvolt_per_K": {"best conducting": {"300 K": -935, "600 K": -562, "900 K": -419}, "second": {"300 K": 372, "600 K": -248, "900 K": -155}, "third": {"300 K": -591, "600 K": 303, "900 K": 283}}, "undoped_conductivity_over_relaxation_time_1e18_per_ohm_m_s": {"300 K": 1.2e-05, "600 K": 0.012, "900 K": 0.15}, "undoped_conductivity_over_relaxation_time_by_axis_1e18_per_ohm_m_s": {"best conducting": {"300 K": 1.8e-05, "600 K": 0.018, "900 K": 0.24}, "second": {"300 K": 9.3e-06, "600 K": 0.0093, "900 K": 0.12}, "third": {"300 K": 8.6e-06, "600 K": 0.0085, "900 K": 0.097}}, "undoped_carriers_of_each_sign_per_cm3": {"300 K": 78000000000000.0, "600 K": 9.3e+16, "900 K": 1.4e+18}, "fermi_level_above_the_conduction_band_bottom_eV": {"300 K": [-0.03, 0.04, 0.21, null], "600 K": [-0.13, 0.0, 0.19, null], "900 K": [-0.2, -0.07, 0.16, null]}, "conductivity_mass_in_electron_masses": {"300 K": [0.25, 0.26, 0.35, null], "600 K": [0.29, 0.3, 0.38, null], "900 K": [0.34, 0.35, 0.43, null]}, "seebeck_mass_in_electron_masses": {"300 K": [0.29, 0.3, 0.38, null], "600 K": [0.32, 0.33, 0.38, null], "900 K": [0.35, 0.36, 0.4, null]}, "highest_power_factor_over_relaxation_time_1e10_W_per_m_K2_s": {"300 K": 2.6, "600 K": 7.6, "900 K": 13}, "doping_at_that_power_factor_per_cm3": {"300 K": 2e+19, "600 K": 5e+19, "900 K": 9e+19}, "seebeck_coefficient_at_that_power_factor_microvolt_per_K": {"300 K": -124, "600 K": -130, "900 K": -144}, "gap_of_these_bands_eV": 0.62}, "structure": {"cell": {"a": 17.387, "b": 4.026, "c": 11.217, "beta": 95.25}, "sites": [["Bi", "4i", 0.1507, 0, 0.467], ["Bi", "4i", 0.1637, 0, 0.0784], ["Bi", "4i", 0.4804, 0, 0.202], ["S", "2a", 0, 0, 0], ["S", "4i", 0.0321, 0, 0.6459], ["S", "4i", 0.2947, 0, 0.3913], ["S", "4i", 0.3234, 0, 0.0865], ["S", "4i", 0.3633, 0, 0.7447]], "relaxed_in": "r²SCAN+rVV10", "starting_structure": "a calculated one from the Alexandria database"}, "ground_state": {"method": "r²SCAN+rVV10", "program": "dft", "energy_above_hull_meV_per_atom": 32, "magnetic_order": "none"}, "notes_on_the_results": {"notes": ["The bands are r²SCAN's, corrected by a fit to HSE06's own levels at 36 k-points. Near the edges the fit misses a point that is left out of it by about 3 meV, on average.", "The bands have a gap of 0.62 eV, against a gap of 0.40 eV in r²SCAN with spin–orbit coupling. HSE06 was made self-consistent on a thin k-mesh, which can widen a narrow gap by about 0.05 eV.", "Within 0.3 eV of their bottom, the conduction bands have minima at the zone-boundary point k = (1, 0, 0) (one valley). Here k is in the reciprocal axes of the conventional cell. Valleys with a barrier of under 15 meV between them count as one. Where two bands cross, the interpolation can make the crossing look like a valley.", "The sums count the calculated bands' states within 1.2 eV of the band edges, with BoltzTraP2's limit on the Fermi function's argument (fd._FD_XMAX) set to 60. For the second set, our script finds the mean squared velocity at each energy in bins of 0.005 meV, on up to eight randomly shifted k-meshes.", "BoltzTraP2 interpolated the bands from 1,341 k-points that symmetry leaves distinct, and misses further points near the edges by about 1 meV. The crystal's lattice planes lie up to 11.2 Å apart, so each k-point near a band edge was put on a line of 16 across the zone, at right angles to those planes. As a check, the sums were repeated with lines of half as many, and with a Fourier series that is smoother from one line to the next, each time with other random shifts. That changes the given tables of Seebeck coefficients and conductivities by 1% or less, with a coefficient's size taken as at least 86 μV/K and at most 500.", "The undoped crystal's own electrons and holes change the coefficient by 10 μV/K or more up to 10¹⁸ per cm³ at 900 K, and the second set's often at heavier doping and lower temperature too. Those values hang on the gap, and on giving electrons and holes the same relaxation time.", "The undoped values hang on the gap, and the coefficient above all on the assumption that electrons and holes have the same relaxation time. At 300 and 600 K they hold only for a perfect crystal, since a real one's defects can outnumber so few carriers.", "A null Seebeck coefficient at one doping is where the Fermi level would lie over 0.5 eV beyond the gap, which wasn't calculated.", "The remaining notes are on the crystal's structure and ground state.", "The crystal lies 32 meV per atom above another structure of this formula, a measured one (COD 9003474) in space group Pnma."]}, "run_times": {"this_property": ["r²SCAN single point (15 atoms, 24 k-points): 10 s on 4 vCPUs (AMD EPYC).", "r²SCAN single point (15 atoms, 108 k-points): 7 s on 16 vCPUs (AMD EPYC).", "r²SCAN single point with band energies (15 atoms, 24 k-points, bands at 63 k-points): 10 s on 16 vCPUs (AMD EPYC).", "r²SCAN single point with band energies (15 atoms, 24 k-points, bands at 10 k-points): 13 s on 4 vCPUs (AMD EPYC).", "r²SCAN+SOC single point with band energies, 10 runs (15 atoms, 24 k-points): from 12 s (bands at 6 k-points) to 45 s (bands at 66 k-points) on 16 vCPUs (AMD EPYC), summing to 4.1 min.", "Gaussian-process model of a hybrid's correction to the bands, 3 runs: 1 to 2 s each on 4 vCPUs (AMD EPYC), summing to 5 s.", "HSE06+SOC single point with band energies, 2 runs (15 atoms, 10 k-points, light settings): 2.3 min (bands at 12 k-points) and 3.4 min (bands at 18 k-points) on 16 vCPUs (AMD EPYC).", "r²SCAN+SOC single point with band energies, 11 runs (15 atoms, 24 k-points, bands at 97 k-points): 91 s to 4.6 min each on 16 vCPUs (Intel Xeon), summing to 22 min.", "BoltzTraP2, band interpolation and Boltzmann transport, 3 runs (15 atoms, 10 bands): from 36 s (724 irreducible k-points) to 57 s (1,341 irreducible k-points) on 4 vCPUs (AMD EPYC), summing to 2.2 min.", "BoltzTraP2, band interpolation and search for valleys (15 atoms, 10 bands, 280 irreducible k-points): 10 s on 4 vCPUs (AMD EPYC).", "Together these used 8.8 vCPU-hours."]}}